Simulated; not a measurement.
{"formula": "K2Sb4O11", "space_group": "C2/m", "property": "phonon spectrum", "method": {"name": "harmonic phonons by finite displacements in r²SCAN", "program": "The DFT code for the forces and phonopy 4.13 for the interpolation, with our own scripts for the force constants and sums", "known_error": "In our tests of r²SCAN on insulators without moments, the highest optical frequency at Γ, without any longitudinal shift, was typically 1.3% from the measured one (91 crystals) and the entropy at 298 K 1.2% (62), with nine in ten within about 6 and 4%, but one soft polar mode was 30% too low."}, "notes": ["The force constants are from frozen waves at 6 distinct wavevectors, on a superlattice that is at least 14 Å across.", "The LO–TO splitting is from Born charges and ε∞ found by perturbation theory with r²SCAN.", "The sums over the modes are given whether or not the crystal survives to each temperature, and leave out anharmonicity and thermal expansion.", "An instability between the calculated wavevectors could be missed, as could a weak one to a uniform strain.", "The Debye temperature is that of a Debye spectrum with the same mean frequency, and can lie far from the usual one, which rests on the sound waves.", "The dispersion's lines are in the reciprocal axes of the conventional cell, and run from Γ up to the wave that doubles the primitive cell. A point with * is interpolated, which is least sure for the lowest branches, and can make a real mode imaginary. At ζ = 0 the longitudinal modes have their shift for that direction. Only the lowest and the highest modes are listed, and … stands for the rest.", "Wavevectors q are in the reciprocal axes of the conventional cell.", "The values leave out spin–orbit coupling.", "The remaining notes are on the crystal's structure and ground state.", "The gap in r²SCAN is typically 20 to 30% too narrow, by our tests."], "structure": {"cell": {"a": 19.522, "b": 7.572, "c": 7.194, "beta": 94.77}, "sites": [["K", "4i", 0.0132, 0, 0.2623], ["K", "4i", 0.2424, 0, 0.0042], ["Sb", "4i", 0.4244, 0, 0.3842], ["Sb", "4i", 0.4282, 0, 0.9033], ["Sb", "8j", 0.1746, 0.2424, 0.4343], ["O", "4g", 0, 0.3282, 0], ["O", "4i", 0.1615, 0, 0.3534], ["O", "4i", 0.3331, 0, 0.4922], ["O", "4i", 0.3821, 0, 0.1346], ["O", "4i", 0.4765, 0, 0.6557], ["O", "8j", 0.0877, 0.2446, 0.5671], ["O", "8j", 0.1297, 0.3037, 0.1878], ["O", "8j", 0.2355, 0.2116, 0.6674]], "relaxed_in": "r²SCAN", "starting_structure": "a calculated one from the Materials Project"}, "values": {"has_imaginary_modes": false, "highest_frequency_cm-1": 856, "optical_frequencies_at_gamma_cm-1": [21, 32, 34, 54, 68, 68, 69, 76, 80, 84, 86, 92, 95, 103, 111, 114, 118, 128, 140, 144, 153, 155, 171, 182, 185, 187, 192, 202, 206, 206, 209, 214, 220, 220, 227, 234, 238, 239, 248, 257, 264, 272, 277, 284, 291, 294, 300, 306, 309, 337, 354, 360, 362, 364, 365, 396, 414, 415, 434, 434, 450, 473, 497, 499, 501, 513, 514, 517, 532, 544, 544, 547, 550, 552, 564, 566, 578, 584, 591, 595, 599, 605, 624, 635, 635, 636, 651, 688, 688, 702, 714, 734, 734, 745, 757, 810, 828, 832, 849], "frequencies_at_zone_boundary_cm-1": {"q = (1, 0, 0)": [19, 29, 32, 36, 38, 46, 57, 57, 65, 65, 72, 88, 95, 97, 103, 103, 108, 109, 120, 120, 125, 134, 144, 144, 151, 164, 169, 178, 184, 192, 197, 204, 206, 209, 216, 221, 224, 225, 231, 234, 242, 261, 266, 274, 280, 286, 286, 292, 292, 292, 309, 314, 339, 345, 358, 364, 367, 380, 400, 412, 423, 425, 439, 445, 492, 500, 502, 503, 514, 525, 530, 531, 536, 542, 547, 553, 556, 562, 566, 584, 585, 586, 596, 602, 625, 631, 635, 640, 650, 678, 695, 696, 703, 714, 733, 734, 755, 757, 816, 826, 832, 849], "q = (1/2, 1/2, 0)": [28, 30, 42, 49, 64, 66, 66, 72, 74, 76, 81, 86, 90, 92, 95, 97, 101, 109, 116, 121, 128, 134, 144, 152, 160, 161, 174, 176, 178, 184, 187, 200, 207, 210, 214, 217, 220, 233, 237, 248, 251, 253, 264, 266, 279, 285, 287, 295, 299, 309, 314, 317, 337, 351, 353, 356, 376, 379, 385, 385, 422, 435, 438, 447, 472, 497, 499, 503, 515, 517, 526, 528, 532, 546, 549, 550, 559, 566, 569, 579, 585, 591, 596, 623, 626, 627, 634, 638, 642, 646, 651, 709, 712, 714, 732, 745, 780, 782, 801, 814, 853, 855], "q = (0, 0, 1/2)": [28, 32, 36, 53, 55, 63, 71, 72, 72, 76, 80, 86, 91, 92, 98, 101, 103, 109, 111, 112, 127, 131, 153, 153, 154, 178, 180, 184, 188, 191, 194, 194, 199, 213, 221, 221, 226, 227, 232, 234, 234, 245, 259, 261, 264, 279, 292, 296, 300, 319, 320, 330, 335, 345, 351, 357, 364, 365, 401, 419, 422, 424, 445, 462, 474, 487, 498, 501, 515, 525, 530, 531, 536, 545, 547, 553, 564, 565, 569, 584, 589, 598, 600, 601, 605, 627, 634, 638, 647, 657, 674, 695, 696, 719, 733, 734, 757, 792, 818, 831, 832, 848], "q = (1, 0, 1/2)": [32, 35, 40, 50, 52, 63, 67, 71, 72, 82, 83, 86, 90, 92, 92, 94, 96, 103, 105, 107, 130, 134, 156, 162, 169, 174, 179, 185, 186, 187, 190, 192, 208, 210, 212, 223, 224, 225, 229, 235, 235, 242, 258, 275, 277, 286, 292, 293, 297, 309, 317, 318, 336, 341, 352, 356, 368, 381, 404, 412, 413, 434, 452, 453, 469, 488, 499, 503, 508, 525, 536, 538, 543, 545, 550, 553, 560, 566, 570, 586, 587, 595, 597, 607, 619, 625, 634, 635, 647, 658, 662, 688, 702, 720, 734, 734, 772, 773, 818, 830, 831, 849], "q = (1/2, 1/2, 1/2)": [40, 42, 46, 50, 63, 68, 73, 76, 78, 79, 81, 83, 87, 88, 93, 96, 104, 107, 124, 129, 131, 135, 138, 157, 162, 165, 176, 182, 182, 187, 191, 199, 202, 207, 213, 214, 216, 223, 242, 243, 249, 252, 259, 267, 278, 280, 297, 302, 310, 318, 320, 324, 326, 346, 349, 363, 374, 379, 379, 383, 434, 436, 445, 447, 465, 486, 499, 502, 520, 521, 526, 528, 532, 547, 552, 553, 560, 570, 575, 578, 590, 592, 600, 619, 620, 628, 636, 638, 642, 645, 650, 694, 710, 712, 726, 747, 776, 779, 816, 821, 850, 850]}, "dispersion_cm-1": {"(ζ, 0, 0)": {"ζ = 0": [0, 0, 0, 21, 34, 34, 54, 68, 68, 69, 76, 82, 84, 92, 95, 98, 103, 111, "…", 757, 814, 828, 832, 849], "ζ = 1/2*": [20, 22, 22, 34, 34, 47, 51, 59, 66, 68, 73, 78, 87, 96, 99, "…", 757, 815, 827, 832, 849], "ζ = 1": [19, 29, 32, 35, 38, 46, 57, 57, 65, 65, 72, 88, 95, 97, 103, "…", 757, 816, 826, 831, 849]}, "(0, ζ, 0)": {"ζ = 0": [0, 0, 0, 21, 32, 38, 68, 68, 69, 76, 80, 82, 84, 86, 92, 95, 103, "…", 787, 810, 828, 847, 849], "ζ = 1/2*": [28, 30, 45, 55, 59, 65, 66, 72, 73, 78, 80, 85, 87, 91, 92, "…", 782, 801, 814, 852, 856], "ζ = 1": [19, 29, 32, 35, 38, 46, 57, 57, 65, 65, 72, 88, 95, 97, 103, "…", 757, 816, 826, 831, 849]}, "(0, 0, ζ)": {"ζ = 0": [0, 0, 0, 21, 34, 39, 54, 68, 68, 69, 76, 83, 84, 92, 94, 97, 103, "…", 793, 814, 828, 832, 849], "ζ = 1/4*": [19, 31, 33, 36, 52, 54, 63, 69, 70, 72, 75, 82, 91, 92, 99, "…", 793, 816, 830, 832, 848], "ζ = 1/2": [28, 32, 36, 53, 55, 63, 71, 72, 72, 76, 80, 86, 91, 92, 98, "…", 792, 818, 831, 832, 848]}}, "density_of_states": {"bin_width_cm-1": 50, "percent_of_modes": [3, 12, 7, 9, 9, 7, 5, 6, 4, 3, 8, 8, 7, 2, 4, 2, 3, 1]}, "mean_frequency_cm-1": 365, "mean_frequency_by_element_cm-1": {"K": 76, "Sb": 240, "O": 464}, "debye_temperature_of_the_mean_frequency_K": 701, "widest_gap_cm-1": 0, "zero_point_energy_meV_per_atom": 68.0, "vibrational_free_energy_meV_per_atom": {"50 K": 68, "100 K": 65, "200 K": 54, "298 K": 35, "600 K": -57, "1000 K": -234}, "vibrational_entropy_J_per_K_mol_atoms": {"50 K": 2.5, "100 K": 6.7, "200 K": 14.7, "298 K": 21.5, "600 K": 36.2, "1000 K": 48.3}, "isochoric_heat_capacity_J_per_K_mol_atoms": {"50 K": 4.1, "100 K": 8.5, "200 K": 14.9, "298 K": 18.7, "600 K": 22.9, "1000 K": 24.2}, "isochoric_specific_heat_at_298_K_J_per_g_K": 0.429, "mean_on_site_force_constant_N_per_m": {"K": 16, "Sb": 598, "O": 243}, "rms_displacement_along_one_axis_at_298_K_Å": {"K": 0.236, "Sb": 0.068, "O": 0.093}, "rms_displacement_along_one_axis_at_0_K_Å": {"K": 0.083, "Sb": 0.03, "O": 0.057}, "rms_displacement_by_axis_at_298_K_Å": {"K": {"a": 0.182, "b": 0.307, "c": 0.203}, "Sb": {"a": 0.066, "b": 0.07, "c": 0.068}, "O": {"a": 0.092, "b": 0.096, "c": 0.091}}}, "ground_state": {"method": "r²SCAN", "program": "dft", "energy_above_hull_meV_per_atom": 0, "magnetic_order": "none"}, "notes_on_the_results": {"notes": ["The optical frequencies at Γ are without the shift of the longitudinal modes, which takes none above the highest.", "The zone's boundary is listed only where a wave doubles the cell. The softest mode there has 92% of its kinetic energy on K, and moves the atoms mostly along b. K moves furthest.", "The spectrum has no gap wider than 6 cm⁻¹."]}, "run_times": {"this_property": ["r²SCAN single point, 253 runs: from 12 s (34 atoms, 48 k-points) to 2.1 min (68 atoms, 24 k-points) on 16 vCPUs, summing to 3.2 h.", "r²SCAN DFPT permittivity and Born charges with their ground state (34 atoms, 36 k-points, further k-points of its own for the field's response): 52 s on 16 vCPUs (Intel Xeon).", "phonopy, phonon spectrum and thermal properties from given force constants (34 atoms): 16 s on 4 vCPUs (AMD EPYC).", "phonopy, phonon density of states from given force constants (34 atoms): 8 s on 4 vCPUs (AMD EPYC).", "phonopy, phonon dispersion from given force constants (34 atoms): 3 s on 4 vCPUs (AMD EPYC).", "Together these used 51 vCPU-hours."]}}